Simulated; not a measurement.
{"formula": "Ba3RuO6", "space_group": "C2/m", "property": "Raman spectrum", "method": {"name": "harmonic modes at Γ, from force constants by displacements in r²SCAN", "program": "The DFT code, with our own scripts for the modes and their symmetries", "known_error": "In our tests on 8 metals, half of 23 measured Raman lines were met within 2.1%, but three were 13 to 15% off."}, "notes": ["Only a few kinds of bond are examined in naming a mode's motion, so it may also stretch others.", "The lines' areas aren't calculated.", "Scattering by magnons is left out.", "The k-points can move a metal's low modes far: in our tests a denser mesh raised one by half in one metal, and made a large imaginary one real in another.", "Wavevectors q are in the reciprocal axes of the conventional cell.", "The remaining notes are on the crystal's structure and ground state.", "Without a U, r²SCAN can turn an insulating oxide or halide with moments into a metal.", "r²SCAN can give a metal moments that are too large, or that the real one lacks, and can choose the wrong order."], "caution": "Some of these results are doubtful; see the notes after them.", "structure": {"cell": {"a": 10.41, "b": 6.052, "c": 6.326, "beta": 123.18}, "sites": [["Ba", "2a", 0, 0, 0], ["Ba", "4i", 0.2394, 0, 0.7228], ["Ru", "2d", 0, 0.5, 0.5], ["O", "4i", 0.2955, 0, 0.2082], ["O", "8j", 0.0558, 0.2746, 0.3478]], "relaxed_in": "r²SCAN", "starting_structure": "a calculated one from the Alexandria database"}, "values": {"lines_allowed_by_symmetry": 12, "strongest_line_cm-1": null, "strongest_line_percent_of_area": null, "strongest_line_efficiency_1e-9_per_cm_per_sr": null, "total_efficiency_1e-9_per_cm_per_sr": null, "lines": [{"frequency_cm-1": 62, "symmetry": "Bg", "kinetic_energy_and_motion": "Ba 61%, O 39%"}, {"frequency_cm-1": 96, "symmetry": "Ag", "kinetic_energy_and_motion": "Ba 100%"}, {"frequency_cm-1": 102, "symmetry": "Bg", "kinetic_energy_and_motion": "O 80%, Ba 20%; turns RuO₆ groups"}, {"frequency_cm-1": 108, "symmetry": "Ag", "kinetic_energy_and_motion": "Ba 99%"}, {"frequency_cm-1": 148, "symmetry": "Bg", "kinetic_energy_and_motion": "O 82%, Ba 18%; turns RuO₆ groups"}, {"frequency_cm-1": 195, "symmetry": "Ag", "kinetic_energy_and_motion": "O 99%; turns RuO₆ groups"}, {"frequency_cm-1": 349, "symmetry": "Ag", "kinetic_energy_and_motion": "O 100%; bends RuO₆ groups"}, {"frequency_cm-1": 372, "symmetry": "Bg", "kinetic_energy_and_motion": "O 100%; bends RuO₆ groups"}, {"frequency_cm-1": 399, "symmetry": "Ag", "kinetic_energy_and_motion": "O 100%; bends RuO₆ groups"}, {"frequency_cm-1": 423, "symmetry": "Bg", "kinetic_energy_and_motion": "O 100%; stretches Ru–O antisymmetrically"}, {"frequency_cm-1": 476, "symmetry": "Ag", "kinetic_energy_and_motion": "O 100%; stretches Ru–O antisymmetrically"}, {"frequency_cm-1": 704, "symmetry": "Ag", "kinetic_energy_and_motion": "O 100%; stretches Ru–O symmetrically"}], "optical_modes_by_where_symmetry_allows_them": {"Raman": "7Ag + 5Bg", "infrared": "6Au + 9Bu"}}, "ground_state": {"method": "r²SCAN", "program": "dft", "energy_above_hull_meV_per_atom": 59, "magnetic_order": "antiferromagnetic", "kind_of_order_is_decided_in_this_method": false}, "notes_on_the_results": {"notes": ["In r²SCAN the crystal has no gap, so any laser would be in resonance.", "Its harmonic spectrum, by frozen waves, has a mode of 33i cm⁻¹ at q = (1/2, 1/2, 0), so the crystal may distort at 0 K, and all of this is for the undistorted structure. r²SCAN can invent an imaginary mode in a magnetic metal: in our test it gave a stable ferromagnet (hcp Co) a large one, in two programs.", "The remaining notes are on the crystal's structure and ground state.", "The magnetic order is undecided, since the lowest states are too close to rank with confidence.", "The ground state leaves out spin–orbit coupling, which is strong on Ru, and can change or remove the moments, and with them the order and any gap."]}, "run_times": {"this_property": ["r²SCAN finite-difference Γ-point phonons with their ground state (20 atoms, 256 k-points, spin-polarised): 84 min on 16 vCPUs (AMD EPYC)."]}}